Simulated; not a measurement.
{"formula": "Sc6C2Sb3", "space_group": "I4/mmm", "property": "optical response and colour of a metal", "method": {"name": "r²SCAN", "program": "dft", "known_error": "In our tests on 21 metals, its reflectance near 633 nm missed the measured one by 4 percentage points in the median, but by 19 to 28 in copper, TiN and AuAl₂, and in an earlier test by 38 in VN."}, "notes": ["The spectrum is that of independent particles, without local fields or spin–orbit coupling. The free electrons' damping isn't calculated, but taken as 0.1 eV. The transitions between bands are smeared by 0.1 eV, and their lifetimes, which would smooth peaks and dips, are left out.", "A reflectance is a flat surface's at normal incidence, and the colour is that of its mirror reflection in daylight. They and ε are means over polarisations. The film is free-standing and has that mean ε, and the sunlight is AM1.5G. The sphere is far smaller than the wavelength, and a value for a range is a mean over photon energy.", "The lowest plasmon is taken as the first energy at which ε₁ rises through zero with an ε₂ under 2, or under 5 if that zero is sharp. The strongest peak of energy loss can lie far higher. Over 8 eV ε₁ often grazes zero, so the plasmon can be many eV wide, and another zero could have counted. Its energy hasn't been tested against measurement."], "structure": {"cell": {"a": 4.427, "c": 23.513}, "sites": [["Sc", "4e", 0, 0, 0.3105], ["Sc", "8g", 0, 0.5, 0.0857], ["C", "4e", 0, 0, 0.3998], ["Sb", "2a", 0, 0, 0], ["Sb", "4e", 0, 0, 0.1819]], "relaxed_in": "r²SCAN", "starting_structure": "a calculated one from the Alexandria database"}, "values": {"unscreened_plasma_energy_of_free_electrons_eV": 1.78, "least_unscreened_plasma_energy_over_polarisations_eV": 0.77, "polarisation_of_plasmon_and_onset": "across c", "lowest_plasmon_eV": 15.9, "interband_onset_eV": null, "reflectance_percent": {"450 nm": 42, "550 nm": 39, "633 nm": 40, "650 nm": 39}, "permittivity_at_633_nm": {"ε1": 11, "ε2": 11}, "interband_ε2": {"0.5 eV": 26, "0.75 eV": 18, "1 eV": 9.2, "1.25 eV": 9.1, "1.5 eV": 7.5, "2 eV": 11, "3 eV": 15, "5 eV": 9.2}, "colour_CIELAB": {"L*": 69, "a*": 1, "b*": -3, "C*": 3}, "sunlight_absorbed_by_an_opaque_piece_percent": 60, "daylight_through_a_10_nm_film_percent": 33, "width_of_hyperbolic_range_eV": 0.0, "absorption_of_a_small_sphere_in_water_um2_per_um3": {"400 to 700 nm": 10, "700 to 1350 nm": 5.4}, "mean_interband_ε2_from_800_to_2500_nm": 13}, "ground_state": {"method": "r²SCAN", "program": "dft", "energy_above_hull_meV_per_atom": 34, "magnetic_order": "none"}, "notes_on_the_results": {"notes": ["The free electrons' plasma energy is 1.78 eV (2.1 across c and 0.8 along c). The plasmon is given for light polarised across c, where the crystal conducts best. That polarisation's ε₁ first rises through zero at 0.68 eV, but with an ε₂ of 22 that is too damped to count as a plasmon. The lowest zero that is sharp, or has little loss, is the plasmon at 15.90 eV.", "Up to 8 eV, the mean ε₂ of the transitions between bands has a local peak of 15 at 3.0 eV. For light polarised across c, the ε₂ of the transitions between bands is already over 1 at 0.3 eV, the lowest energy that is looked at, so no onset is given. A clear window, in which it stays under 1 just above the plasmon, is looked for only where the plasmon lies under 5 eV.", "Between 0.5 and 5 eV, a small sphere of it in water absorbs with its most prominent peak at 0.96 eV, where its cross-section for each volume is 6.3 μm² per μm³ and ε is 1.7 + 12i for the polarisation that absorbs most. By 5 eV that cross-section has risen further, to 58. The sphere's plasmon needs ε₁ near −3.5 and a small ε₂.", "From 4.37 eV to 4.90 eV, ε₁ is negative for one polarisation and positive for another, and that is the widest of several such stretches. But to count as hyperbolic it has to be larger in size than ε₂ in both, and no such range is 0.05 eV wide. Within that stretch it comes nearest at 4.60 eV, where ε is −1.7 + 11i across c and 1.4 + 9.3i along c."]}, "run_times": {"this_property": ["r²SCAN single point with independent-particle optics (11 atoms, 256 k-points, 128-point k-mesh for the optics, 159 bands, k·p interpolation between the k-points): 94 s on 4 vCPUs (AMD EPYC)."]}}